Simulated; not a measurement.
{"formula": "KHoW2O8", "space_group": "C2/c", "property": "relaxed structure and formation energy", "method": {"name": "r²SCAN", "program": "our DFT code", "known_error": "On compounds of trivalent lanthanides with 4f in the core in our tests, it missed measured volumes by 1.5% and five formation enthalpies by 0.1 eV per atom on average. Its competing phases and elements may have used any of our builds. Put on one zero, their energies agreed within 0.13 meV per atom in nine of ten, but about one magnetic run in fifty ended in another state."}, "notes": ["The values with spin–orbit coupling rest on a further run, with no atom moved. All the others leave it out. In our tests on six compounds, our DFT code and VASP differed by 0.01 eV per atom on average in the coupling's effect on the formation energy.", "The hull is built from a list of measured and predicted phases of these elements, in the same method. Most of those were relaxed by a learned potential and then loosely by DFT, which in a few left the potential's cell as it was.", "A label such as O1 counts that element's sites, in the structure's order.", "The formation energy is relative to bcc K, hcp Ho (taken without spin, though weak 5d moments would lower that metal by about 20 meV per atom in r²SCAN with 4f frozen), bcc W and O₂ molecules.", "Ho is calculated as trivalent, with its 4f electrons held in the core, so their moment and levels are left out. Its PAW file is pslibrary's, regenerated with an added f projector that was set by agreement with VASP.", "Holding 4f in the core leaves false steps in formation energy from one lanthanide to the next. In our tests against measurement, and relative to La₂O₃, the sesquioxides in plain r²SCAN are bound too weakly by 0.4 eV for each Pr, 0.25 for Nd and 0.1 for Sm, and too strongly by up to 0.1 for Tb to Er and 0.2 for Tm. Gd's and Lu's, with 4f in the valence, are 0.15 and 0.2 too weak on that scale. The steps are smaller in alloys. The energy above the hull mostly cancels these steps. A frozen 4f shell overstates the lanthanides' contraction. In our r²SCAN tests against measured cells, insulators' volumes were typically 2% too large with Pr or Nd and 1 to 2% too small with Dy to Tm, against 0.5% too large with Y, La or Lu.", "The gap in r²SCAN is usually too narrow, but the 4f levels that are left out, above all Pr's and Tb's, can really lie inside a wide gap, and make the real one narrower still.", "Its values with spin–orbit coupling are our DFT code's without it, plus the changes that VASP finds in r²SCAN, since our DFT code can't add it with our PAW files that hold 4f electrons in the core."], "structure": {"cell": {"a": 10.626, "b": 10.318, "c": 7.532, "beta": 130.8}, "sites": [["K", "4e", 0, 0.2006, 0.25], ["Ho", "4e", 0, 0.7721, 0.25], ["W", "8f", 0.1971, 0.5005, 0.7362], ["O", "8f", 0.0235, 0.3914, 0.9701], ["O", "8f", 0.1252, 0.0816, 0.6883], ["O", "8f", 0.1916, 0.4238, 0.444], ["O", "8f", 0.2248, 0.1579, 0.1243]], "relaxed_in": "r²SCAN", "before_relaxation": {"source": "a calculated one from the Materials Project", "space_group": "C2/c", "cell": {"a": 10.891, "b": 10.543, "c": 7.474, "beta": 130.33}, "sites": [["K", "4e", 0, 0.2029, 0.25], ["Ho", "4e", 0, 0.7758, 0.25], ["W", "8f", 0.1967, 0.4955, 0.7216], ["O", "8f", 0.0198, 0.3894, 0.9668], ["O", "8f", 0.1275, 0.0871, 0.6863], ["O", "8f", 0.1897, 0.4308, 0.4447], ["O", "8f", 0.217, 0.1572, 0.1216]]}}, "values": {"formation_energy_eV_per_atom": -2.793, "energy_above_hull_meV_per_atom": 0, "band_gap_eV": 4.09, "gap_is_direct": false, "least_direct_gap_eV": 4.11, "density_g_per_cm3": 7.43, "volume_Å3_per_atom": 13.02, "magnetic_order_without_4f_moments": "none", "formation_energy_with_spin_orbit_eV_per_atom": -2.771, "band_gap_with_spin_orbit_eV": 4.04, "least_direct_gap_with_spin_orbit_eV": 4.06, "dimensions_of_bonding": 3, "is_polar": false, "nearest_neighbours_Å": {"W–O": 1.78, "Ho–O": 2.25, "K–O": 2.77}, "neighbours": {"K": "12 O at 2.77 to 3.36 Å [2 more O at 3.86 Å]", "Ho": "8 O (6 at 2.25 to 2.32 and 2 at 2.69 Å)", "W": "6 O at 1.78 to 2.30 Å [WO₆ octahedron, uneven bonds, angles 72 to 104°]", "O1": "2 W at 1.96 and 2.10 Å, 1 Ho at 2.26 Å and 1 K at 3.01 Å", "O2": "1 W at 1.78 Å, 1 Ho at 2.25 Å and 2 K at 2.90 and 3.36 Å", "O3": "2 W at 1.78 and 2.30 Å (134° apart) and 2 K at 2.77 and 2.80 Å", "O4": "1 W at 1.82 Å, 2 Ho at 2.32 and 2.69 Å and 1 K at 3.12 Å"}, "shortest_distances_of_other_pairs_Å": {"W–W": 3.28, "Ho–W": 3.55, "K–W": 3.65, "K–Ho": 3.78}, "lowest_mixture_of_other_formulas": [{"formula": "K2W2O7", "space_group": "P2_1/c", "share_of_atoms": 0.458, "formation_energy_eV_per_atom": -2.396, "structure_is_from": "the Materials Project"}, {"formula": "Ho2W3O12", "space_group": "C2/c", "share_of_atoms": 0.354, "formation_energy_eV_per_atom": -2.884, "structure_is_from": "the Materials Project"}, {"formula": "Ho2WO6", "space_group": "P2/c", "share_of_atoms": 0.188, "formation_energy_eV_per_atom": -3.364, "structure_is_from": "the Materials Project"}], "energy_above_that_mixture_meV_per_atom": -43}, "notes_on_the_results": {"notes": ["DFT reaches this structure both by itself and after a learned potential has taken the relaxation's first steps. No distortion of lower symmetry was looked for, except any that an order of spins or orbitals brings, so the crystal may be unstable against one.", "Through its 8 O, Ho shares edges with 2 Ho and 2 W, and corners with 6 W. Through its 6 O, W shares edges with 1 Ho and 1 W, and corners with 3 Ho and 2 W (W–O–W 134°). That count leaves out K.", "Another structure of this formula, one built by analogy with a form of KSmW₂O₈, in space group C2/m, lies 17 meV per atom above the crystal.", "No moments survive from a start with parallel spins.", "The band gap is indirect, from the zone-boundary point k = (0, 1, 0) to a point near k = (0, 0.55, 0). At their nearest, the two edges' k-points lie 0.28 Å⁻¹ apart. The least direct gap lies at a point near k = (0, 0.55, 0). Here k is in the reciprocal axes of the conventional cell.", "In VASP's r²SCAN, the gap with spin–orbit coupling is 4.04 eV, against 4.09 eV without it."]}, "run_times": {"relaxation_and_ground_state": ["The learned potential PET-OMat, first guess at the structure, which DFT may not use (24 atoms): 9 s on 4 vCPUs (Intel Xeon).", "Our DFT code, r²SCAN single point, 2 runs (24 atoms, 3×3×3 k-mesh, spin-polarised): 18 to 21 s each on 4 vCPUs (AMD EPYC).", "Our DFT code, r²SCAN single point (24 atoms, 5×5×5 k-mesh): 11 s on 16 vCPUs (AMD EPYC).", "Our DFT code, r²SCAN relaxation, 2 runs (24 atoms, 3×3×3 k-mesh): 14 s (9 steps) and 14 s (7 steps) on 16 vCPUs (AMD EPYC).", "Our DFT code, r²SCAN single point with band energies (24 atoms, 3×3×3 k-mesh, bands at 77 k-points): 12 s on 16 vCPUs (AMD EPYC).", "Our DFT code, r²SCAN single point with band energies, 2 runs (24 atoms, 3×3×3 k-mesh): 13 s (bands at 9 k-points) and 17 s (bands at 16 k-points) on 4 vCPUs (AMD EPYC)."]}}